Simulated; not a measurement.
{"formula": "C9H12N2O5", "space_group": "P2_1", "property": "effective masses", "method": {"name": "r²SCAN+rVV10 without spin–orbit coupling or phonons, as the bare bands' conductivity masses, averaged over each edge's carriers at 300 K", "program": "The DFT code and BoltzTraP2 26.3.1"}, "notes": ["A carrier's mass is the harmonic mean over directions.", "The distance to the next band is the least at one k-point, among the states within 0.1 eV of the edge.", "A density-of-states mass gives the effective density of states at 300 K, and can lie under the conductivity mass where a band isn't parabolic.", "Values are capped at 50 mₑ. A heavier mass is only rough, and the interpolation's noise can make it far too light.", "Coordinates of k are in the reciprocal axes of the conventional cell.", "The remaining notes are on the crystal's structure and ground state.", "In a crystal of molecules, the gap in r²SCAN+rVV10 was typically 35 to 45% narrower than by G₀W₀ in our tests."], "structure": {"cell": {"a": 6.117, "b": 5.234, "c": 15.422, "beta": 101.76}, "sites": [["C", "2a", 0.0165, 0, 0.1189], ["C", "2a", 0.0913, 0.6388, 0.6403], ["C", "2a", 0.1576, 0.3023, 0.7611], ["C", "2a", 0.1674, 0.8372, 0.5944], ["C", "2a", 0.185, 0.357, 0.8609], ["C", "2a", 0.2344, 0.5184, 0.7105], ["C", "2a", 0.389, 0.913, 0.6198], ["C", "2a", 0.4573, 0.5968, 0.7331], ["C", "2a", 0.4638, 0.2941, 0.3116], ["H", "2a", 0.0154, 0.7512, 0.2675], ["H", "2a", 0.0807, 0.0766, 0.3794], ["H", "2a", 0.0564, 0.9324, 0.5405], ["H", "2a", 0.2038, 0.1387, 0.9753], ["H", "2a", 0.1086, 0.9732, 0.883], ["H", "2a", 0.2594, 0.1337, 0.7548], ["H", "2a", 0.2628, 0.6126, 0.0664], ["H", "2a", 0.333, 0.475, 0.8839], ["H", "2a", 0.2735, 0.3468, 0.1085], ["H", "2a", 0.2916, 0.3546, 0.294], ["H", "2a", 0.3822, 0.044, 0.9124], ["H", "2a", 0.4288, 0.0017, 0.2135], ["O", "2a", 0.0538, 0.2161, 0.1547], ["O", "2a", 0.1329, 0.8974, 0.0704], ["O", "2a", 0.3399, 0.2356, 0.5158], ["O", "2a", 0.3341, 0.6945, 0.3992], ["O", "2a", 0.3486, 0.4527, 0.0706], ["N", "2a", 0.2208, 0.1142, 0.911], ["N", "2a", 0.4708, 0.1283, 0.5755]], "relaxed_in": "r²SCAN+rVV10", "starting_structure": "a measured one from the Crystallography Open Database"}, "values": {"electron_mass_mₑ": 4.1, "electron_masses_by_direction_mₑ": {"along b": 1.9, "along a": 4.8, "normal to the ab plane": "over 50"}, "electron_density_of_states_mass_mₑ": 6.3, "effective_density_of_conduction_states_at_300_K_per_cm3": 3.9e+20, "conduction_bottom_at": "zone-boundary point k = (0.5, 0.5, −0.5)", "distance_to_the_next_conduction_band_eV": 0.0, "hole_mass_mₑ": 12, "hole_masses_by_direction_mₑ": {"along b": 7.5, "at 28° from [10−1]": 11, "at 19° from [101]": 38}, "hole_density_of_states_mass_mₑ": 6.6, "effective_density_of_valence_states_at_300_K_per_cm3": 4.3e+20, "valence_top_at": "zone-boundary point k = (0.5, 0, −0.5)", "distance_to_the_next_valence_band_eV": 0.07}, "ground_state": {"method": "r²SCAN+rVV10", "program": "dft", "energy_above_hull_meV_per_atom": 265, "magnetic_order": "none"}, "notes_on_the_results": {"notes": ["Electrons, whose edge lies at the zone-boundary point k = (0.5, 0.5, −0.5): 1.89 mₑ along b, 4.81 along a and 5700 normal to the ab plane, with a harmonic mean of 4.07. Their density-of-states mass, with all bands and valleys, is 6.26 mₑ. Two bands meet at the edge, to within 5 meV.", "The remaining notes are on the crystal's structure and ground state.", "Its volume ends 5% smaller than in the measured structure from which it began. The calculation leaves out thermal and zero-point expansion."], "on_the_method": {"known_error": "We have no test on crystals of molecules or on bands as narrow as its electrons' and holes', whose masses depend strongly on the functional, and whose real carriers often hop as small polarons."}}, "run_times": {"this_property": ["r²SCAN+rVV10 single point with band energies, 5 runs (56 atoms, 24 k-points): from 11 s (bands at 38 k-points) to 86 s (bands at 320 k-points) on 16 vCPUs (AMD EPYC), summing to 3.5 min.", "BoltzTraP2, band interpolation and Boltzmann transport (56 atoms, 8 bands, 193 irreducible k-points): 4 s on 4 vCPUs (Intel Xeon).", "Together these used 57 vCPU-minutes."]}}